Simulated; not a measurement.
{"formula": "NaBr·2H2O", "space_group": "P2_1/c", "property": "point defect", "of": {"defect": "interstitial Na"}, "method": {"name": "DD-RSH-CAM supercell at one k-point, with the atoms held where r²SCAN+rVV10 left them after a search in PBEsol, and corrected for its size", "program": "VASP 6.6.1, with our DFT code for the band gap and the permittivities, and pydefect 0.10.1 for the correction"}, "notes": ["Charges from +1 to −1 were calculated, in a supercell of 96 atoms whose images lie 10.3 Å apart. There, at one mean-value k-point, away from Γ, VASP relaxed seven defect structures with PBEsol, and then, with r²SCAN+rVV10, the best at each charge that the defect held. A relaxation stops, often at its first step in the second functional, once it is predicted to gain under 4 meV more in the first or 8 meV in the second, and that gain is counted. One that runs out of steps may have up to 50 meV left. The size correction (after Kumagai and Oba) uses a static permittivity of 4.0 to 5.4 by axis.", "Only its likeliest places were calculated, so a lower one may have been missed. Only the nearest neighbours are listed, so longer bonds may be left out.", "In our tests on nine oxides of Zn, Cd or main-group metals, DD-RSH-CAM's gap was always wider than the measured one, by 0.7 eV on average. So this gap may be too wide, and levels may lie nearer one edge or both than is given.", "The remaining notes are on the crystal's structure and ground state.", "The gap in r²SCAN+rVV10 is typically 20 to 30% too narrow, by our tests."], "caution": "Some of these results are doubtful; see the notes after them.", "values": {"host_band_gap_eV": 8.21, "stable_charges": [1, 0], "further_charges_may_be_stable": true, "transition_levels": [{"charges": "+1/0", "above_valence_band_eV": null, "below_conduction_band_eV": null}]}, "structure": {"cell": {"a": 6.553, "b": 10.271, "c": 6.637, "beta": 115.31}, "sites": [["Na", "4e", 0.0099, 0.1674, 0.4533], ["O", "4e", 0.2073, 0.6851, 0.8303], ["O", "4e", 0.2211, 0.0115, 0.7234], ["H", "4e", 0.2183, 0.5969, 0.7807], ["H", "4e", 0.2434, 0.0405, 0.8714], ["H", "4e", 0.3609, 0.7036, 0.9373], ["H", "4e", 0.3707, 0.5135, 0.2392], ["Br", "4e", 0.2948, 0.1195, 0.2182]], "relaxed_in": "r²SCAN+rVV10", "starting_structure": "a calculated one from the Materials Project"}, "ground_state": {"method": "r²SCAN+rVV10", "program": "our DFT code", "energy_above_hull_meV_per_atom": 0, "magnetic_order": "none"}, "notes_on_the_results": {"notes": ["VASP then ran DD-RSH-CAM on two of the defect's structures and on the perfect cell, with the atoms held. Those are the states that were stable in r²SCAN or might become so, and the hybrid hasn't tested any other charge. The valence-band top is the perfect cell's highest level, moved by r²SCAN's step from its k-point to the true top, and the gap of 8.2 eV is DD-RSH-CAM's by our DFT code. DD-RSH-CAM's share of exact exchange falls from 100% at short range to 42% at long range, which is the inverse of the crystal's electronic permittivity, and is half way between at 0.4 Å.", "As the Fermi level rises through the gap, the defect's charge goes from +1 to 0. (+1/0) isn't settled: at a charge of 0, no state was found that holds its electron, but with a calculated band mass of 0.43 free-electron masses that would be bound too tightly for a hydrogen-like model. It isn't known whether the defect can turn negative.", "Counting from the valence-band top, the study from r²SCAN+rVV10's energies, in HSE06's gap of 5.7 eV, has (+1/0) not settled.", "At a charge of +1, it has 4 O at 2.36 to 2.74 Å, 7 H at 2.65 to 2.81 Å and 2 Br at 2.85 to 2.99 Å, and 2 H atoms have moved 1.3 to 1.5 Å off their sites.", "In DD-RSH-CAM some of the charge is in a band at a charge of 0, so that state is left out.", "At a charge of +1, DD-RSH-CAM leaves a force of 1.5 eV/Å, net of any in the perfect cell, on an atom, so that state might gain up to some tenths of an eV by relaxing.", "These further numbers aren't settled. A state at a charge of 0 isn't counted, since some of the charge is in a band. If it is counted, then by DD-RSH-CAM's own states, at +1 and 0, (+1/0) lies 0.49 eV below the conduction-band bottom. The energy of so spread an electron depends on the cell. At its one k-point, the perfect crystal's lowest empty level lies 0.55 eV above the conduction-band bottom, and the electron gains up to 0.70 eV by exchange with itself."], "on_the_method": {"known_error": "This sort of defect wasn't checked systematically, but donors' levels deeper than 0.1 eV were 0.4 eV from measured ones on average, and anion vacancies' 0.2 eV."}}, "run_times": {"this_property": ["Our DFT code, r²SCAN DFPT permittivity and Born charges with their ground state (32 atoms, 24 k-points, further k-points of its own for the field's response): 20 s on 16 vCPUs (AMD EPYC).", "Our DFT code, RPA@r²SCAN dielectric matrix at one q-point with its ground state (32 atoms, 3 k-points, 1,685 empty bands, 150 eV screening cutoff): 87 s on 16 vCPUs (Intel Xeon).", "Our DFT code, DD-RSH-CAM single point (32 atoms, 20 k-points): 2.0 min on 16 vCPUs (Intel Xeon).", "Our DFT code, DD-RSH-CAM's screened stand-in single point with band energies (32 atoms, 20 k-points, bands at 2 k-points): 3.3 min on 16 vCPUs (Intel Xeon).", "Our DFT code, r²SCAN single point (32 atoms, 24 k-points): 12 s on 4 vCPUs (AMD EPYC).", "Our DFT code, r²SCAN single point (32 atoms, 96 k-points): 10 s on 16 vCPUs (AMD EPYC).", "Our DFT code, r²SCAN single point with band energies, 3 runs (32 atoms, 24 k-points): from 6 s (bands at 20 k-points) to 9 s (bands at 86 k-points) on 16 vCPUs (AMD EPYC), summing to 23 s.", "Our DFT code, HSE06 single point with band energies (32 atoms, 20 k-points, bands at 2 k-points): 92 s on 16 vCPUs (Intel Xeon).", "Our DFT code, r²SCAN single point with band energies (32 atoms, 48 k-points, bands at 4 k-points): 5 s on 16 vCPUs (AMD EPYC).", "Our DFT code, r²SCAN DFPT Γ-point phonons, permittivity and Born charges with their ground state (32 atoms, 24 k-points, further k-points of its own for the field's response): 45 s on 16 vCPUs (Intel Xeon).", "pydefect, finite-size charge corrections, 7 runs: 2 s each on 4 vCPUs, summing to 14 s.", "Its runs, timed or not, include those on the perfect crystal, and the semilocal search for the defect's structures."]}}